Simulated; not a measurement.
{"formula": "Lu4Zr3O12", "space_group": "P1", "property": "spontaneous polarisation and its reversal", "method": {"name": "r²SCAN, by the Berry phase along a path from a relaxed non-polar structure, at 0 K", "program": "The DFT code, with our own scripts for that structure, the path, the branch and the barrier", "known_error": "In our tests on 22 ferroelectric phases, the polarisation at 0 K was typically 28% from the one measured at finite temperature and usually too high, by half or more in all five with barriers under 5 meV per atom. At worst it was 6.6 times the measured one in SrBi₂Ta₂O₉ and 3.5 times in Sn₂P₂S₆, or 1.9 and 2.3 times other published values, which we took up only after seeing those misses. No measurement tests the barrier or the field."}, "notes": ["The polarisation by this route is the change from the reference, a non-polar structure halfway to the reversed crystal, on the one branch that the Berry phase follows over 7 points of a path from there to the crystal, which are interpolated and not relaxed. It is the charge that this route carries, and one that moves other atoms, or turns whole molecules, can give another size or the opposite sign.", "The components add as vectors along the cell's oblique axes, and so aren't projections.", "The reference was relaxed with its symmetry held, and is given with its own axes, origin and order of sites.", "The shifts of the crystal's sites run from the reference to the crystal, and are measured from the mean of the O atoms.", "The reference is the top of the path. Another route could be easier.", "The ideal field comes from the path's steepest slope of the energy against the polarisation, with the whole crystal turning over at once. Real crystals switch at far lower fields, by moving the walls between domains, if they don't break down first.", "Of three far references that were found, DFT was given only the one that a learned potential, PET-OMat, chose after relaxing each itself. No value here is the potential's.", "Beside a near reference, a far one is taken for the top of the polar well only where a firm path with a low barrier leads to it.", "The remaining notes are on the crystal's structure and ground state.", "The gap in r²SCAN is typically 20 to 30% too narrow, by our tests."], "caution": "Some of these results are doubtful; see the notes after them.", "structure": {"cell": {"a": 6.299, "b": 6.316, "c": 6.323, "alpha": 99.11, "beta": 99.59, "gamma": 99.35}, "sites": [["Lu", "1a", 0, 0, 0], ["Lu", "1a", 0.0888, 0.5499, 0.2497], ["Lu", "1a", 0.5334, 0.2961, 0.1751], ["Lu", "1a", 0.7014, 0.8251, 0.469], ["Zr", "1a", 0.2505, 0.0791, 0.5487], ["Zr", "1a", 0.3924, 0.6916, 0.8607], ["Zr", "1a", 0.7807, 0.3843, 0.7216], ["O", "1a", 0.0733, 0.5954, 0.9026], ["O", "1a", 0.2138, 0.256, 0.2942], ["O", "1a", 0.3155, 0.7618, 0.544], ["O", "1a", 0.3358, 0.0069, 0.9359], ["O", "1a", 0.4482, 0.3698, 0.7642], ["O", "1a", 0.4697, 0.6304, 0.1752], ["O", "1a", 0.5707, 0.1211, 0.4586], ["O", "1a", 0.7136, 0.7542, 0.8036], ["O", "1a", 0.817, 0.5025, 0.442], ["O", "1a", 0.8163, 0.2733, 0.0268], ["O", "1a", 0.9744, 0.125, 0.6782], ["O", "1a", 0.9806, 0.8699, 0.2945]], "relaxed_in": "r²SCAN", "starting_structure": "a guess, made by putting other elements into another crystal's structure, and relaxing or resizing it with learned potentials"}, "values": {"spontaneous_polarisation_μC_per_cm2": null, "switching_barrier_upper_bound_meV_per_atom": 103, "polar_well_depth_upper_bound_meV_per_atom": 103, "ideal_switching_field_upper_bound_MV_per_cm": 54.9, "polarisation_by_this_route_μC_per_cm2": 37.1, "its_components_along_the_axes_μC_per_cm2": {"a": -33.5, "b": 5.1, "c": -18.8}, "quanta_between_branches_μC_per_cm2": {"a": 42.0, "b": 42.1, "c": 42.2}, "shifts_along_the_polarisation_Å": {"Lu1": 0.12, "Lu2": 0.25, "Lu3": 0.42, "Lu4": -0.03, "Zr1": 0.07, "Zr2": 0.35, "Zr3": 0.38, "O1": 0.19, "O2": 0.13, "O3": -0.02, "O4": 0.22, "O5": -0.64, "O6": 0.2, "O7": 0.21, "O8": 0.11, "O9": 0.31, "O10": 0.03, "O11": 0.15, "O12": -0.88}, "reference_band_gap_eV": 3.61, "reference_energy_above_the_crystal_meV_per_atom": 103, "reference_structure": {"space_group": "P-1", "cell": {"a": 6.2, "b": 6.327, "c": 6.497, "alpha": 101.66, "beta": 98.84, "gamma": 96.88}, "sites": [["Lu", "2i", 0.1353, 0.2697, 0.5277], ["Lu", "2i", 0.4188, 0.8382, 0.7382], ["Zr", "1a", 0, 0, 0], ["Zr", "2i", 0.2993, 0.5881, 0.17], ["O", "1c", 0, 0.5, 0], ["O", "1f", 0.5, 0, 0.5], ["O", "2i", 0.1031, 0.0187, 0.7163], ["O", "2i", 0.1833, 0.6262, 0.4554], ["O", "2i", 0.241, 0.2548, 0.2143], ["O", "2i", 0.3093, 0.8685, 0.0511], ["O", "2i", 0.3837, 0.4743, 0.7935]]}}, "ground_state": {"method": "r²SCAN", "program": "dft", "energy_above_hull_meV_per_atom": 0, "magnetic_order": "none"}, "notes_on_the_results": {"notes": ["The polarisation is given as this route's and not as the crystal's, since the crystal nearly has a centre of symmetry but for the order of its elements. The route takes ions to other sites, and the crystal's own distortion may give far less.", "The path has a gap at every point that was calculated.", "The search went on to far references, which take a large shear, or a shift of over 1.2 Å for some atom or 0.56 Å as a root mean square. Their paths' values are printed only for comparison, since a real crystal may well not switch by so long a route.", "A far one, in space group P-1, lies 1.9 meV per atom below the crystal. Its unrelaxed path's barrier is 434 meV per atom from the crystal's side and 435 from that lower structure's, and it carries 140 μC/cm².", "A far reference lies below the crystal, so the crystal is at best metastable."]}, "run_times": {"this_property": ["r²SCAN relaxation, 2 runs (19 atoms, 48 k-points): 16 s (8 steps) and 19 s (12 steps) on 16 vCPUs (AMD EPYC).", "r²SCAN single point, 2 runs (19 atoms): 13 s (168 k-points) and 13 s (180 k-points) on 16 vCPUs (AMD EPYC).", "r²SCAN single point with band energies, 3 runs (19 atoms, 48 k-points): from 10 s (bands at 60 k-points) to 15 s (bands at 154 k-points) on 16 vCPUs (AMD EPYC), summing to 39 s.", "r²SCAN single point with band energies (19 atoms, 48 k-points, bands at 7 k-points): 16 s on 4 vCPUs (AMD EPYC).", "r²SCAN single point with Berry-phase polarisation, 17 runs (19 atoms, 4×4×4 k-mesh): 68 s to 2.0 min each on 4 vCPUs, summing to 26 min.", "The learned potential PET-OMat, screening of polarisation-switching paths (19 atoms, 3 paths): 34 s on 4 vCPUs (AMD EPYC).", "Together these used 2.2 vCPU-hours."]}}